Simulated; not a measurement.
{"series": "Ions by the loss of Me from TiMeClₙ, in the gas", "what_changes": "the number of Cl ligands, n", "about": "These values are gathered from the members' own records, and the series may have further members that aren't given here. A pair of members is compared in the methods that have both. The methods disagree on it if two put it in opposite orders, each by more than any stated margin, and it's otherwise too close to tell if one is within that margin. Signs are counted likewise. A percentage is null where the mean size is within the margin. Agreement between methods doesn't show that they're right.", "quantities": [{"quantity": "the threshold at 0 K of dissociative attachment, with the electron on what is lost, in eV", "methods_and_checks": ["A threshold is the least energy that an electron has to bring for the parts at rest, with no barrier or resonance calculated, and a negative one means that the step gives out energy. Single points in PySCF, in a triple-zeta basis with diffuse functions (quadruple zeta for CCSD(T)), on ωB97X-D3(BJ) structures, with a shared spin–orbit shift and, unless the value is vertical, zero-point energy. A member may never have been made. Each ion has the lowest form that any start reached. Other isomers weren't searched for, and may lie lower. Thresholds of attachment aren't checked against measurements."], "members": [{"member": "e⁻ + TiMe → Ti + CH3⁻", "note": "The methods disagree on the spin of Ti: the quintet is lower in r²SCAN-D4, by up to 0.37 eV. The relaxed Ti is taken as the triplet in every method.", "ωB97M-V": 2.06, "PBE0-D3(BJ)": 2.56, "r²SCAN-D4": 2.91, "B2GP-PLYP-D3(BJ)": 2.04, "CCSD(T)": 1.94}, {"member": "e⁻ + TiMeCl → TiCl + CH3⁻", "ωB97M-V": 2.7, "PBE0-D3(BJ)": 2.72, "r²SCAN-D4": 2.69, "B2GP-PLYP-D3(BJ)": 2.75, "CCSD(T)": 2.79}, {"member": "e⁻ + TiMeCl2 → TiCl2 + CH3⁻", "ωB97M-V": 2.42, "PBE0-D3(BJ)": 2.55, "r²SCAN-D4": 2.64, "B2GP-PLYP-D3(BJ)": 2.5, "CCSD(T)": 2.54}, {"member": "e⁻ + TiMeCl3 → TiCl3 + CH3⁻", "ωB97M-V": 2.06, "PBE0-D3(BJ)": 2.24, "r²SCAN-D4": 2.42, "B2GP-PLYP-D3(BJ)": 2.36, "CCSD(T)": 2.31}], "agreement": {"margin": 0.05, "all methods": {"on_each_member's_sign": {"agree": 4, "disagree": 0}, "on_each_pair's_order": {"agree": 2, "disagree": 3, "too_close_to_tell": 1}}, "PBE0-D3(BJ) against ωB97M-V": {"on_each_member's_sign": {"agree": 4, "disagree": 0}, "on_each_pair's_order": {"agree": 4, "disagree": 0, "too_close_to_tell": 2}, "mean_difference": 0.208, "mean_absolute_difference_as_percent_of_the_mean_size": 9.0, "mean_absolute_difference_in_changes_between_members_as_percent_of_their_mean_size": 65.4}, "r²SCAN-D4 against ωB97M-V": {"on_each_member's_sign": {"agree": 4, "disagree": 0}, "on_each_pair's_order": {"agree": 2, "disagree": 2, "too_close_to_tell": 2}, "mean_difference": 0.355, "mean_absolute_difference_as_percent_of_the_mean_size": 15.6, "mean_absolute_difference_in_changes_between_members_as_percent_of_their_mean_size": 119.3}, "B2GP-PLYP-D3(BJ) against ωB97M-V": {"on_each_member's_sign": {"agree": 4, "disagree": 0}, "on_each_pair's_order": {"agree": 5, "disagree": 0, "too_close_to_tell": 1}, "mean_difference": 0.102, "mean_absolute_difference_as_percent_of_the_mean_size": 4.9, "mean_absolute_difference_in_changes_between_members_as_percent_of_their_mean_size": 43.4}, "CCSD(T) against ωB97M-V": {"on_each_member's_sign": {"agree": 4, "disagree": 0}, "on_each_pair's_order": {"agree": 5, "disagree": 0, "too_close_to_tell": 1}, "mean_difference": 0.085, "mean_absolute_difference_as_percent_of_the_mean_size": 6.3, "mean_absolute_difference_in_changes_between_members_as_percent_of_their_mean_size": 50.0}}}, {"quantity": "the threshold at 0 K of dissociative ionisation, in eV", "methods_and_checks": ["A threshold is the least energy that an electron has to bring for the parts at rest, with no barrier or resonance calculated, and a negative one means that the step gives out energy. Single points in PySCF, in a triple-zeta basis with diffuse functions (quadruple zeta for CCSD(T)), on ωB97X-D3(BJ) structures, with a shared spin–orbit shift and, unless the value is vertical, zero-point energy. A member may never have been made. Each ion has the lowest form that any start reached. Other isomers weren't searched for, and may lie lower. The check that follows covers only the members that are marked as within it. On 16 measured thresholds of dissociative ionisation (of halomethanes, three hydrides and three carbonyls), ωB97M-V is off by a mean of 0.25 eV (2.1%), which passes the limit of 3% that was set beforehand, as do its trends."], "members": [{"member": "e⁻ + TiMe → Ti⁺ + CH3 + 2 e⁻", "note": "ωB97M-V is 0.37 eV from CCSD(T) for this value, so the main value is unsure.", "ωB97M-V": 8.71, "PBE0-D3(BJ)": 8.9, "r²SCAN-D4": 8.89, "B2GP-PLYP-D3(BJ)": 8.81, "CCSD(T)": 9.08}, {"member": "e⁻ + TiMeCl → TiCl⁺ + CH3 + 2 e⁻", "ωB97M-V": 9.67, "PBE0-D3(BJ)": 9.71, "r²SCAN-D4": 9.74, "B2GP-PLYP-D3(BJ)": 9.66, "CCSD(T)": 9.84}, {"member": "e⁻ + TiMeCl3 → TiCl3⁺ + CH3 + 2 e⁻", "ωB97M-V": 11.29, "PBE0-D3(BJ)": 11.14, "r²SCAN-D4": 10.96, "B2GP-PLYP-D3(BJ)": 11.07, "CCSD(T)": 11.22}], "agreement": {"margin": 0.05, "all methods": {"on_each_member's_sign": {"agree": 3, "disagree": 0}, "on_each_pair's_order": {"agree": 3, "disagree": 0}}, "PBE0-D3(BJ) against ωB97M-V": {"on_each_member's_sign": {"agree": 3, "disagree": 0}, "on_each_pair's_order": {"agree": 3, "disagree": 0}, "mean_difference": 0.0267, "mean_absolute_difference_as_percent_of_the_mean_size": 1.3, "mean_absolute_difference_in_changes_between_members_as_percent_of_their_mean_size": 13.2}, "r²SCAN-D4 against ωB97M-V": {"on_each_member's_sign": {"agree": 3, "disagree": 0}, "on_each_pair's_order": {"agree": 3, "disagree": 0}, "mean_difference": -0.0267, "mean_absolute_difference_as_percent_of_the_mean_size": 2.0, "mean_absolute_difference_in_changes_between_members_as_percent_of_their_mean_size": 19.8}, "B2GP-PLYP-D3(BJ) against ωB97M-V": {"on_each_member's_sign": {"agree": 3, "disagree": 0}, "on_each_pair's_order": {"agree": 3, "disagree": 0}, "mean_difference": -0.0433, "mean_absolute_difference_as_percent_of_the_mean_size": 1.1, "mean_absolute_difference_in_changes_between_members_as_percent_of_their_mean_size": 12.4}, "CCSD(T) against ωB97M-V": {"on_each_member's_sign": {"agree": 3, "disagree": 0}, "on_each_pair's_order": {"agree": 3, "disagree": 0}, "mean_difference": 0.157, "mean_absolute_difference_as_percent_of_the_mean_size": 2.1, "mean_absolute_difference_in_changes_between_members_as_percent_of_their_mean_size": 17.1}}}, {"quantity": "the threshold at 0 K of dissociative attachment, with the electron on what remains, in eV", "methods_and_checks": ["A threshold is the least energy that an electron has to bring for the parts at rest, with no barrier or resonance calculated, and a negative one means that the step gives out energy. Single points in PySCF, in a triple-zeta basis with diffuse functions (quadruple zeta for CCSD(T)), on ωB97X-D3(BJ) structures, with a shared spin–orbit shift and, unless the value is vertical, zero-point energy. A member may never have been made. Each ion has the lowest form that any start reached. Other isomers weren't searched for, and may lie lower. Thresholds of attachment aren't checked against measurements."], "members": [{"member": "e⁻ + TiMe → Ti⁻ + CH3", "ωB97M-V": 2.05, "PBE0-D3(BJ)": 2.1, "r²SCAN-D4": 1.95, "B2GP-PLYP-D3(BJ)": 2.11, "CCSD(T)": 2.09}, {"member": "e⁻ + TiMeCl → TiCl⁻ + CH3", "ωB97M-V": 1.59, "PBE0-D3(BJ)": 1.67, "r²SCAN-D4": 1.68, "B2GP-PLYP-D3(BJ)": 1.57, "CCSD(T)": 1.55}, {"member": "e⁻ + TiMeCl3 → TiCl3⁻ + CH3", "note": "ωB97M-V is 0.48 eV from CCSD(T) for this value, so the main value is unsure. CCSD(T) is unsure, since its triples move it by 0.79 eV for this value.", "ωB97M-V": -0.07, "PBE0-D3(BJ)": 0.13, "r²SCAN-D4": 0.46, "B2GP-PLYP-D3(BJ)": 0.31, "CCSD(T)": 0.41}], "agreement": {"margin": 0.05, "all methods": {"on_each_member's_sign": {"agree": 2, "disagree": 1}, "on_each_pair's_order": {"agree": 3, "disagree": 0}}, "PBE0-D3(BJ) against ωB97M-V": {"on_each_member's_sign": {"agree": 2, "disagree": 1}, "on_each_pair's_order": {"agree": 3, "disagree": 0}, "mean_difference": 0.11, "mean_absolute_difference_as_percent_of_the_mean_size": 8.9, "mean_absolute_difference_in_changes_between_members_as_percent_of_their_mean_size": 7.1}, "r²SCAN-D4 against ωB97M-V": {"on_each_member's_sign": {"agree": 2, "disagree": 1}, "on_each_pair's_order": {"agree": 3, "disagree": 0}, "mean_difference": 0.173, "mean_absolute_difference_as_percent_of_the_mean_size": 19.4, "mean_absolute_difference_in_changes_between_members_as_percent_of_their_mean_size": 29.7}, "B2GP-PLYP-D3(BJ) against ωB97M-V": {"on_each_member's_sign": {"agree": 2, "disagree": 1}, "on_each_pair's_order": {"agree": 3, "disagree": 0}, "mean_difference": 0.14, "mean_absolute_difference_as_percent_of_the_mean_size": 12.4, "mean_absolute_difference_in_changes_between_members_as_percent_of_their_mean_size": 18.9}, "CCSD(T) against ωB97M-V": {"on_each_member's_sign": {"agree": 2, "disagree": 1}, "on_each_pair's_order": {"agree": 3, "disagree": 0}, "mean_difference": 0.16, "mean_absolute_difference_as_percent_of_the_mean_size": 15.1, "mean_absolute_difference_in_changes_between_members_as_percent_of_their_mean_size": 24.5}}}]}